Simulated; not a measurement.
{"formula": "ZrRh", "space_group": "Cmcm", "property": "electric field gradients and quadrupole couplings", "method": {"name": "r²SCAN", "program": "dft", "known_error": "In our tests on 74 crystals, 83 quadrupole couplings of various elements lay typically 10% from the measured ones, and within 25% four times in five, though small ones can be far off."}, "notes": ["The gradients are for atoms at rest. Vzz is the tensor's principal value of largest size. A coupling is the size of eQVzz/h, for the isotope's tabulated quadrupole moment Q (Stone, IAEA, INDC(NDS)-0833, 2021). A site's number counts its element's sites in the structure's order."], "caution": "Some of these results are doubtful; see the notes after them.", "values": {"sites": {"Zr1": {"Vzz_1e21_V_per_m2": 2.96, "asymmetry": 0.35, "Vzz_axis": "along c", "isotope": "91Zr", "quadrupole_coupling_size_MHz": 12.6, "highest_NQR_line_MHz": 3.7}, "Zr2": {"Vzz_1e21_V_per_m2": -1.68, "asymmetry": 0.93, "Vzz_axis": "along c", "isotope": "91Zr", "quadrupole_coupling_size_MHz": 7.16, "highest_NQR_line_MHz": 1.92}, "Rh1": {"Vzz_1e21_V_per_m2": -7.46, "asymmetry": 0.47}, "Rh2": {"Vzz_1e21_V_per_m2": 4.9, "asymmetry": 0.95}}}, "structure": {"cell": {"a": 3.387, "b": 19.688, "c": 4.336}, "sites": [["Zr", "4c", 0, 0.0617, 0.25], ["Zr", "4c", 0, 0.8049, 0.25], ["Rh", "4c", 0, 0.4434, 0.25], ["Rh", "4c", 0, 0.6683, 0.25]], "relaxed_in": "r²SCAN", "starting_structure": "a calculated one from the Materials Project"}, "ground_state": {"method": "r²SCAN", "program": "dft", "energy_above_hull_meV_per_atom": 0, "magnetic_order": "none"}, "notes_on_the_results": {"notes": ["At Rh1 and Rh2, a coarser mesh of k-points may change the gradient by up to a quarter, or by 0.04 × 10²¹ V/m² where it is small.", "Where the asymmetry is near 1, Vzz's sign and axis say little."]}, "run_times": {"this_property": ["r²SCAN single point with electric field gradients, 2 runs (8 atoms): 11 s (1,280 k-points) and 24 s (2,750 k-points) on 16 vCPUs (AMD EPYC)."]}}